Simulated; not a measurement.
{"material": "amorphous SiO₂/largely crystalline HfO₂ with an oxide layer of 75% Ga and 25% W", "family": "dipole layers between amorphous silica and largely crystalline hafnia", "design": {"dopant": "W", "codopant": "Ga", "share": 75}, "added_cations_1e14_per_cm2": {"Ga": 5.44, "W": 1.81}, "method": "Learned potentials made this structure. NEP89 quenched the two films, and PET-MAD relaxed them, and then, with every mass set to 25 u, melted the middle of the stack at 5000 K, held it at 3200 K for 4.5 ps, cooled it to 1400 K in 9 ps and then to 100 K, and relaxed it. r²SCAN at 500 eV (PAW, Γ point, dipole correction) then relaxed it for up to 12 steps, towards 0.12 eV/Å. Atoms tagged 0 stayed where the potentials put them, and those tagged 2 moved as one body. The undoped stacks' and crystalline oxides' values were calculated beforehand in the DFT code, with the same PAW files. A threshold shift is the vacuum step of a blank, which is the same stack with a layer of HfO₂, less this stack's.", "check_against_measurements": "This method missed its check: for six elements, differences between mean shifts were 0.32 V off, where 0.25 was allowed and predicting no change gives 0.44. That supports a large change's direction, and not its size. The other quantities are unchecked. No measured shift was compared for Ga. No measured shift was compared for W.", "limits": "There is no silicon channel, gate metal or fixed charge, and the layer was put at the interface by hand. The potentials have no explicit long-range electrostatics. PET-MAD's energies favour large dipoles more than r²SCAN's do, so it probably exaggerates differences between layers. The slab's free faces can set its gap. The melt's height is fixed by an assumed volume for each oxide, which the added thickness mostly repeats.", "note": "This is one small glass. Its step scatters from glass to glass by 0.6 to 1.2 V, depending on the layer, so only the mean of many is a prediction. A state's shares are as the DFT code divides it among the atoms, and another division would give other shares.", "zero_of_the_shifts": "The blank only adds HfO₂ to HfO₂, which should shift nothing, yet its vacuum step lies 0.26 ± 0.05 V from that of the stack with no layer, for an unknown cause. So the zero of these shifts is unsure by about that much, and those from the blank were mostly more negative than the measured ones.", "threshold_shift_of_all_cells_V": {"mean": 0.185, "standard_error": 0.071, "cells": 127, "mean_from_the_stack_with_no_layer": 0.453}, "r2SCAN": {"vacuum_step_hafnia_less_silica_eV": -2.373, "slab_gap_eV": 3.175, "highest_filled_state_shares": {"O": 0.96, "Si": 0.03, "Hf": 0.0, "Ga": 0.01, "W": 0.0}, "lowest_empty_state_shares": {"O": 0.4, "Si": 0.0, "Hf": 0.05, "Ga": 0.03, "W": 0.51}, "threshold_shift_V": 0.956, "largest_force_left_eV_per_angstrom": 0.117, "dopants": {"Ga": {"effective_coordination_number": 3.6, "oxygen_bond_angstrom": 1.838, "share_of_its_oxygens_on_Si": 0.37, "share_of_its_oxygens_on_Hf": 0.37}, "W": {"effective_coordination_number": 4.46, "oxygen_bond_angstrom": 1.821, "share_of_its_oxygens_on_Si": 0.2, "share_of_its_oxygens_on_Hf": 0.4}}, "Si_O_Si_bridges": 44, "oxygens_on_one_Si": 8, "O_O_bonds": 0}, "structure_from_the_learned_potentials": {"cell_angstrom": [10.5, 10.5, 29.0], "elements": "O O O O O O Si O O O O O Si Si O O Si O O Si O O Si Si O O O Si O Si Si O O O O O Si O O O Si O O Si Si Si O Si Si Si Si Si O O Si Si O O O O O Si O O Si O O O O O O O Hf O Hf Hf O Hf Hf Hf O Hf O O O O O O O Hf Hf O Hf Hf O O O O Hf O O O Hf O O O O Hf O O O O O Hf O O O Hf Hf Hf O Hf O O O Hf Hf O O O O O O O O O O Hf Hf O O O Hf O O Ga O O O O O O O Ga O Ga Ga Ga O O O Ga O O O W W", "tags": "11011101000011110100001111110101011001101010001011111001111110011000000121112121222212212121211121221121211211122111211112222122112212222121112211111111111111111111111", "positions_angstrom": [[8.46, 2.122, 11.648], [6.102, 8.299, 13.061], [5.738, 10.232, 6.2], [2.277, 4.668, 13.878], [0.894, 7.148, 14.778], [4.11, 0.319, 10.734], [6.43, 6.566, 7.428], [2.112, 5.354, 11.294], [1.25, 0.537, 7.313], [0.655, 1.933, 5.192], [3.642, 8.702, 6.638], [6.142, 5.999, 8.95], [5.666, 4.86, 11.976], [5.193, 6.945, 9.877], [10.058, 1.317, 8.988], [8.04, 7.953, 11.175], [0.728, 7.141, 7.829], [2.285, 1.856, 9.316], [9.621, 7.134, 5.282], [8.644, 1.46, 8.167], [10.139, 5.967, 7.586], [3.02, 0.403, 5.52], [2.681, 4.214, 12.31], [9.259, 9.428, 14.413], [5.722, 8.37, 10.339], [5.884, 2.058, 10.809], [10.338, 6.614, 11.708], [1.492, 1.574, 13.076], [0.461, 9.756, 5.087], [6.656, 8.694, 11.61], [0.999, 1.764, 8.349], [4.282, 3.982, 12.214], [2.16, 6.698, 7.176], [1.005, 7.081, 9.427], [6.894, 4.257, 11.081], [4.944, 6.432, 6.714], [1.363, 0.512, 5.696], [7.808, 2.518, 9.111], [9.06, 8.119, 13.488], [7.773, 0.113, 7.941], [3.167, 0.464, 9.449], [8.379, 9.39, 5.77], [4.95, 6.101, 11.202], [7.14, 9.61, 6.828], [4.124, 10.233, 6.577], [3.674, 7.267, 7.349], [5.046, 0.958, 13.155], [10.28, 2.947, 6.177], [1.304, 6.719, 10.979], [9.457, 7.964, 11.916], [1.422, 9.488, 11.231], [7.322, 2.746, 10.648], [10.418, 1.879, 13.405], [0.056, 8.493, 7.233], [9.87, 8.713, 5.781], [5.391, 0.771, 11.617], [10.308, 9.226, 11.318], [2.07, 8.025, 11.604], [6.321, 5.35, 13.352], [7.246, 7.223, 18.267], [8.654, 9.209, 15.9], [9.252, 5.818, 6.23], [8.962, 2.128, 6.715], [0.343, 9.69, 14.516], [8.815, 1.728, 13.181], [9.746, 4.379, 5.586], [3.961, 7.389, 8.944], [6.796, 8.162, 7.491], [7.65, 5.815, 6.635], [4.055, 0.388, 8.071], [0.745, 3.134, 7.493], [1.992, 9.856, 9.744], [5.291, 6.789, 22.383], [5.166, 4.34, 19.733], [5.241, 0.586, 18.476], [8.799, 5.784, 18.793], [5.29, 2.905, 23.856], [7.034, 8.55, 19.868], [3.541, 4.201, 23.486], [1.872, 0.419, 18.344], [1.791, 2.906, 23.858], [7.042, 9.452, 23.484], [0.041, 0.422, 22.098], [7.041, 2.952, 21.902], [5.522, 1.065, 16.047], [5.294, 8.157, 23.854], [5.291, 0.098, 23.908], [4.442, 3.29, 14.844], [3.539, 2.95, 21.901], [1.65, 6.128, 18.239], [3.541, 9.452, 23.484], [8.696, 1.746, 16.596], [7.039, 4.201, 23.486], [0.141, 3.228, 19.753], [6.99, 9.806, 17.966], [5.229, 1.817, 20.248], [3.541, 0.424, 22.094], [3.54, 1.844, 18.237], [8.789, 6.788, 22.384], [0.044, 8.202, 21.897], [10.325, 7.104, 18.339], [8.94, 1.835, 20.083], [0.041, 9.449, 23.485], [1.752, 1.862, 20.232], [3.542, 5.674, 22.097], [1.95, 4.363, 19.448], [6.945, 1.797, 18.436], [1.791, 6.788, 22.382], [8.698, 9.653, 19.991], [1.948, 2.805, 12.096], [8.851, 4.332, 20.183], [8.792, 8.156, 23.855], [8.791, 0.098, 23.913], [7.014, 3.23, 19.785], [5.441, 7.07, 20.213], [3.65, 6.734, 18.495], [0.042, 2.949, 21.904], [8.794, 0.626, 18.44], [0.021, 8.546, 19.794], [3.502, 3.089, 19.814], [1.845, 9.574, 19.928], [5.292, 1.538, 22.383], [3.542, 8.201, 21.899], [1.791, 5.347, 23.909], [5.291, 5.348, 23.91], [5.512, 5.898, 18.45], [1.791, 1.538, 22.385], [8.792, 2.907, 23.859], [7.195, 4.642, 18.256], [0.274, 2.032, 18.043], [8.787, 5.347, 23.912], [7.04, 5.674, 22.096], [1.714, 7.082, 20.154], [7.045, 8.202, 21.898], [1.791, 8.156, 23.853], [7.044, 0.426, 22.096], [1.792, 0.097, 23.911], [3.562, 8.396, 19.739], [0.04, 4.202, 23.488], [3.682, 9.766, 18.215], [5.343, 9.643, 20.005], [8.761, 7.103, 20.333], [8.793, 1.539, 22.387], [0.039, 5.674, 22.098], [4.629, 4.76, 17.015], [5.921, 6.912, 14.151], [2.398, 1.544, 14.416], [10.267, 4.54, 18.044], [3.176, 8.879, 14.652], [10.07, 4.166, 15.235], [8.505, 0.191, 13.715], [10.465, 9.999, 18.334], [6.269, 7.186, 15.918], [7.16, 1.71, 15.542], [7.778, 2.575, 14.112], [0.816, 5.38, 14.878], [10.026, 3.103, 16.648], [4.202, 1.404, 14.646], [4.192, 6.251, 14.72], [1.927, 7.774, 17.053], [6.69, 10.299, 11.541], [7.249, 8.433, 16.683], [2.063, 5.002, 16.419], [1.716, 0.21, 12.23], [1.816, 10.352, 16.488], [1.695, 8.754, 15.496], [3.695, 4.76, 15.477]]}, "structure_after_r2SCAN": {"cell_angstrom": [10.5, 10.5, 29.0], "elements": "O O O O O O Si O O O O O Si Si O O Si O O Si O O Si Si O O O Si O Si Si O O O O O Si O O O Si O O Si Si Si O Si Si Si Si Si O O Si Si O O O O O Si O O Si O O O O O O O Hf O Hf Hf O Hf Hf Hf O Hf O O O O O O O Hf Hf O Hf Hf O O O O Hf O O O Hf O O O O Hf O O O O O Hf O O O Hf Hf Hf O Hf O O O Hf Hf O O O O O O O O O O Hf Hf O O O Hf O O Ga O O O O O O O Ga O Ga Ga Ga O O O Ga O O O W W", "tags": "11011101000011110100001111110101011001101010001011111001111110011000000121112121222212212121211121221121211211122111211112222122112212222121112211111111111111111111111", "positions_angstrom": [[8.547, 2.24, 11.565], [6.17, 8.447, 12.996], [5.738, 10.232, 6.2], [2.354, 4.79, 13.824], [1.089, 7.384, 14.668], [4.16, 0.423, 10.733], [6.43, 6.566, 7.428], [2.198, 5.444, 11.242], [1.25, 0.537, 7.313], [0.655, 1.933, 5.192], [3.642, 8.702, 6.638], [6.142, 5.999, 8.95], [5.77, 4.988, 12.002], [5.224, 6.992, 9.859], [10.059, 1.312, 8.989], [8.105, 8.012, 11.162], [0.728, 7.141, 7.829], [2.289, 1.879, 9.31], [9.621, 7.134, 5.282], [8.644, 1.46, 8.167], [10.139, 5.967, 7.586], [3.02, 0.403, 5.52], [2.783, 4.326, 12.265], [9.366, 9.612, 14.335], [5.792, 8.424, 10.26], [5.934, 2.182, 10.788], [10.412, 6.687, 11.751], [1.59, 1.7, 12.99], [0.461, 9.756, 5.087], [6.718, 8.786, 11.526], [0.999, 1.764, 8.349], [4.388, 4.103, 12.243], [2.16, 6.698, 7.176], [0.999, 7.134, 9.431], [6.98, 4.363, 11.1], [4.944, 6.432, 6.714], [1.363, 0.512, 5.696], [7.826, 2.572, 9.07], [9.15, 8.261, 13.478], [7.773, 0.113, 7.941], [3.202, 0.514, 9.449], [8.379, 9.39, 5.77], [5.032, 6.22, 11.237], [7.14, 9.61, 6.828], [4.124, 10.233, 6.577], [3.674, 7.267, 7.349], [5.218, 1.076, 13.128], [10.28, 2.947, 6.177], [1.358, 6.798, 10.969], [9.52, 8.041, 11.907], [1.479, 9.556, 11.216], [7.376, 2.858, 10.604], [10.527, 2.056, 13.328], [0.056, 8.493, 7.233], [9.87, 8.713, 5.781], [5.474, 0.868, 11.566], [10.369, 9.291, 11.298], [2.124, 8.098, 11.606], [6.419, 5.507, 13.379], [7.443, 7.561, 18.15], [8.764, 9.422, 15.823], [9.252, 5.818, 6.23], [8.962, 2.128, 6.715], [0.446, 9.902, 14.451], [8.928, 1.893, 13.092], [9.746, 4.379, 5.586], [3.961, 7.389, 8.944], [6.796, 8.162, 7.491], [7.65, 5.815, 6.635], [4.055, 0.388, 8.071], [0.745, 3.134, 7.493], [2.059, 9.88, 9.733], [5.492, 7.184, 22.273], [5.337, 4.7, 19.594], [5.424, 0.932, 18.353], [8.985, 6.116, 18.69], [5.492, 3.3, 23.746], [7.219, 8.899, 19.752], [3.742, 4.596, 23.376], [2.058, 0.742, 18.2], [1.992, 3.3, 23.749], [7.243, 9.847, 23.374], [0.242, 0.817, 21.988], [7.242, 3.346, 21.792], [5.683, 1.279, 15.999], [5.494, 8.552, 23.744], [5.492, 0.492, 23.798], [4.503, 3.445, 14.861], [3.74, 3.345, 21.791], [1.859, 6.462, 18.134], [3.742, 9.846, 23.374], [8.865, 2.003, 16.49], [7.24, 4.596, 23.376], [0.324, 3.563, 19.633], [7.162, 10.135, 17.868], [5.414, 2.191, 20.139], [3.742, 0.818, 21.984], [3.715, 2.185, 18.125], [8.99, 7.182, 22.274], [0.246, 8.596, 21.788], [10.542, 7.41, 18.257], [9.149, 2.192, 19.975], [0.242, 9.844, 23.375], [1.944, 2.229, 20.136], [3.743, 6.069, 21.987], [2.126, 4.707, 19.339], [7.139, 2.143, 18.348], [1.992, 7.182, 22.272], [8.878, 10.012, 19.897], [2.074, 2.913, 12.008], [9.034, 4.701, 20.095], [8.992, 8.551, 23.745], [8.992, 0.493, 23.803], [7.177, 3.597, 19.67], [5.655, 7.425, 20.091], [3.837, 7.074, 18.426], [0.243, 3.344, 21.794], [8.978, 0.95, 18.353], [0.21, 8.886, 19.682], [3.687, 3.441, 19.695], [2.037, 9.925, 19.796], [5.493, 1.933, 22.274], [3.743, 8.595, 21.789], [1.992, 5.742, 23.799], [5.492, 5.742, 23.801], [5.688, 6.251, 18.285], [1.992, 1.932, 22.276], [8.993, 3.301, 23.749], [7.371, 4.988, 18.15], [0.47, 2.346, 17.924], [8.988, 5.742, 23.802], [7.241, 6.068, 21.986], [1.915, 7.449, 20.062], [7.246, 8.597, 21.788], [1.992, 8.55, 23.743], [7.244, 0.82, 21.986], [1.993, 0.491, 23.802], [3.76, 8.756, 19.631], [0.241, 4.596, 23.378], [3.881, 10.099, 18.098], [5.534, 10.011, 19.907], [8.953, 7.469, 20.22], [8.994, 1.933, 22.277], [0.24, 6.068, 21.988], [4.742, 5.063, 16.931], [5.972, 7.098, 14.124], [2.521, 1.687, 14.311], [10.396, 4.82, 17.927], [3.332, 9.153, 14.501], [10.14, 4.461, 15.132], [8.61, 0.359, 13.625], [10.642, 10.318, 18.226], [6.244, 7.484, 15.909], [7.316, 1.897, 15.459], [7.897, 2.756, 14.018], [0.923, 5.622, 14.754], [10.161, 3.398, 16.543], [4.319, 1.572, 14.564], [4.23, 6.442, 14.598], [2.152, 8.046, 16.92], [6.763, 10.389, 11.423], [7.319, 8.729, 16.584], [2.155, 5.245, 16.342], [1.759, 0.312, 12.176], [1.989, 10.593, 16.376], [1.866, 9.003, 15.362], [3.777, 4.962, 15.413]]}, "run_times": ["melt and quench of 2 cells with the learned potential PET-MAD, 64 runs (167 atoms): 2,090 to 6,713 s each on 4 vCPUs (AMD EPYC, Intel Xeon).", "r²SCAN relaxation, 127 runs (167 atoms): 114 to 1,337 s each on 16 vCPUs (AMD EPYC, Intel Xeon).", "HSE06 single point, 4 runs (167 atoms): 432 to 1,443 s each on 16 vCPUs (AMD EPYC, Intel Xeon)."]}